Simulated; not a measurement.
{"formula": "KCuHfSeS2", "space_group": "Cmcm", "property": "band gap", "method": {"name": "HSE06, without phonons or spin–orbit coupling, but for the values that name the coupling", "program": "dft", "known_error": "In our tests on nine compounds of Cu with an early transition metal, HSE06 was usually too wide, by 0.3 eV on average, and in two such oxides of Ag it was within 0.25."}, "notes": ["The change that spin–orbit coupling makes to the gap is from HSE06 made self-consistent with it.", "Coordinates of k are in the reciprocal axes of the conventional cell."], "structure": {"cell": {"a": 3.758, "b": 14.487, "c": 9.989}, "sites": [["K", "4c", 0, 0.2424, 0.25], ["Cu", "4c", 0, 0.5328, 0.25], ["Hf", "4a", 0, 0, 0], ["Se", "4c", 0, 0.9263, 0.25], ["S", "8f", 0, 0.385, 0.5567]], "relaxed_in": "r²SCAN", "starting_structure": "a calculated one from the Open Quantum Materials Database"}, "values": {"band_gap_eV": 1.31, "gap_type": "indirect, but nearly direct", "valence_top_at": "Γ", "conduction_bottom_at": "zone-boundary point k = (0, 1, 0)", "least_direct_gap_eV": 1.34, "least_direct_gap_at": "Γ", "band_gap_with_spin_orbit_eV": 1.3, "least_direct_gap_with_spin_orbit_eV": 1.32}, "ground_state": {"method": "r²SCAN", "program": "dft", "energy_above_hull_meV_per_atom": 14, "band_gap_eV": 0.75, "band_gap_with_spin_orbit_eV": 0.75, "magnetic_order": "none"}, "run_times": {"this_property": ["HSE06 single point with band energies (12 atoms, 81 k-points, bands at 5 k-points): 24 s on 16 vCPUs (Intel Xeon).", "HSE06 single point (12 atoms, 20 k-points): 19 s on 16 vCPUs (Intel Xeon).", "HSE06+SOC single point (12 atoms, 20 k-points): 2.6 min on 16 vCPUs (Intel Xeon).", "Together these used 53 vCPU-minutes."]}}